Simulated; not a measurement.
{"formula": "C13H12N2O3", "space_group": "P-1", "property": "Bader charges", "method": {"name": "r²SCAN+rVV10, with Bader's analysis of the density", "program": "our DFT code", "known_error": "In our tests on over 100 crystals, our DFT code's and VASP's mean charges of an element differed by 0.01 e in the median, and by about 0.3 e at most, in perchlorates, where our DFT code's match a calculation with all the electrons."}, "notes": ["Sites are numbered by element in the order of the structure's list, and are given only where an element's atoms differ by 0.05 e or more.", "A Bader charge is not an oxidation state: in a salt it's usually smaller, and in an alloy it also counts how the atoms share the space.", "Our own script averages the atoms' charges, and gives any maximum of the density on a bond between two like atoms of a non-metal or metalloid to those atoms.", "The remaining notes are on the crystal's structure and ground state.", "In a crystal of molecules, the gap in r²SCAN+rVV10 was typically 35 to 45% narrower than by G₀W₀ in our tests."], "structure": {"cell": {"a": 7.004, "b": 7.315, "c": 11.582, "alpha": 93.44, "beta": 94.71, "gamma": 114.69}, "sites": [["C", "2i", 0.0032, 0.1991, 0.1065], ["C", "2i", 0.0464, 0.3355, 0.8923], ["C", "2i", 0.1561, 0.774, 0.0796], ["C", "2i", 0.1759, 0.8407, 0.9694], ["C", "2i", 0.1943, 0.7829, 0.4042], ["C", "2i", 0.2007, 0.3069, 0.0687], ["C", "2i", 0.2074, 0.5987, 0.4029], ["C", "2i", 0.2397, 0.9086, 0.5072], ["C", "2i", 0.2712, 0.5408, 0.5062], ["C", "2i", 0.3021, 0.851, 0.6108], ["C", "2i", 0.3197, 0.1422, 0.7196], ["C", "2i", 0.3183, 0.6667, 0.6081], ["C", "2i", 0.4177, 0.3032, 0.2449], ["H", "2i", -0.0068, 0.1499, 0.1924], ["H", "2i", 0.0728, 0.3966, 0.809], ["H", "2i", 0.1525, 0.8352, 0.3248], ["H", "2i", 0.1551, 0.1081, 0.689], ["H", "2i", 0.1675, 0.4986, 0.3231], ["H", "2i", 0.2318, 0.0528, 0.5044], ["H", "2i", 0.2928, 0.8046, 0.1418], ["H", "2i", 0.3301, 0.9221, 0.9407], ["H", "2i", 0.2832, 0.3981, 0.5075], ["H", "2i", 0.3548, 0.2042, 0.8106], ["H", "2i", 0.4255, 0.251, 0.6671], ["H", "2i", 0.4735, 0.5536, 0.9003], ["O", "2i", 0.2812, 0.1965, 0.2999], ["O", "2i", 0.3522, 0.9623, 0.7158], ["O", "2i", 0.372, 0.6054, 0.713], ["N", "2i", 0.2219, 0.3755, 0.9638], ["N", "2i", 0.3928, 0.3564, 0.1361]], "relaxed_in": "r²SCAN+rVV10", "starting_structure": "a measured one from the Crystallography Open Database"}, "values": {"mean_charges_e": {"C": 0.39, "H": 0.1, "O": -1.19, "N": -1.34}, "charges_of_unlike_sites_e": {"C1": 0.0, "C2": 0.54, "C3": -0.02, "C4": -0.03, "C5": -0.02, "C6": 0.99, "C7": -0.03, "C8": -0.01, "C9": 0.01, "C10": 0.55, "C11": 0.44, "C12": 0.46, "C13": 2.14, "H1": 0.12, "H2": 0.08, "H3": 0.06, "H4": 0.04, "H5": 0.05, "H6": 0.07, "H7": 0.07, "H8": 0.06, "H9": 0.07, "H10": 0.05, "H11": 0.05, "H12": 0.51, "O1": -1.25, "O2": -1.16, "O3": -1.17}, "mean_basin_volumes_Å3": {"C": 9.4, "H": 5.9, "O": 14.6, "N": 14.8}}, "ground_state": {"method": "r²SCAN+rVV10", "program": "our DFT code", "energy_above_hull_meV_per_atom": 219, "magnetic_order": "none"}, "notes_on_the_results": {"notes": ["The remaining notes are on the crystal's structure and ground state.", "Its volume ends 7% smaller than in the measured structure from which it began. The calculation leaves out thermal and zero-point expansion."]}, "run_times": {"this_property": ["Our DFT code, r²SCAN+rVV10 single point with Bader charges (60 atoms, 80 k-points): 35 s on 16 vCPUs (AMD EPYC)."]}}